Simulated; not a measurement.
{"material": "amorphous Ta₀.₉Si₀.₁O₂.₄₅ on GaN", "family": "amorphous insulators on GaN and silicon carbide", "design": {"channel": "GaN", "host": "Ta", "guest": "Si", "share": 0.1, "nitrogen": 0}, "what": "one periodic stack of amorphous Ta₀.₉Si₀.₁O₂.₄₅ and GaN(0001), with two interfaces", "formula": "Ga120Ta28H18N120O85Si3", "method": "Quenched from the melt with the learned potential PET-MAD, and partly relaxed in r²SCAN with the channel's inner planes held. The barriers use this stack's line-up, HSE06 edges for the channel, and dielectric-dependent PBE0 edges for the vibrating glass. The channel is two mirrored halves, whose backs are capped with hydrogen and face each other across a gap.", "check_against_measurements": {"summary": "Barriers for holes were compared with 18 photoemission values from three groups, mostly of simple oxides on GaN. A change of insulator within one group's values was 0.63 eV off, against 1.03 eV for predicting no change, but among the metal oxides alone it was hardly better than predicting no change. Barriers for electrons failed the same check (1.6 eV off, no better than no change), and oxynitrides, the interface's own dipole and the other properties are unchecked.", "properties": {"barrier for holes": {"bar": "missed, with an error in a change of 0.63 eV, where 0.5 was allowed and predicting no change gives 1.03", "least_change_taken_as_resolved": "0.65 eV"}}, "failed": {"barrier for electrons": "an error in a change of 1.63 eV, against a bar of 0.50 and 1.60 for predicting no change"}}, "known_limit": "Against 12 measured cases on GaN and SiC, ten of this method's conduction edges were within about 0.8 eV, as often high as low. MgO's was about 3 eV too low, and that of an oxide of Al and Ti 1.5 eV too high. So a change in the barrier for electrons between insulators was no better than predicting none.", "caveats": ["By our own rule, a cell is partly crystallised if its cations' strongest Bragg peak is over half a perfect crystal's. Glassy ones have 0.15 to 0.4 of it, and some lie between.", "The hybrid's gaps of these glasses can miss those of real films by about 2 eV either way. Silica's is 9.9 eV against a measured 8.9 (Afanas'ev and Stesmans, 2000), and MgO's barriers on GaN are 2.3 eV for holes and 0.1 for electrons, against a measured 1.2 and 2.8 (Supardan and colleagues, 2019)."], "against_photoemission": "This very pair wasn't compared. In the check's Ta₂O₅ on GaN, the insulator's conduction edge over the channel's valence edge is 0.78 eV above one group's measured value, and the barrier for holes is 0.44 eV above one group's measured value. This design may miss by another amount.", "quench_ps": 13.8, "partly_crystallised": false, "strongest_bragg_peak_of_the_cations": 0.245, "barriers_ev": {"electrons": 1.539, "holes": 1.094}, "r2scan_gap_at_one_k_point_ev": 2.402, "largest_force_left_ev_angstrom": 0.022, "structure_from_learned_potential": {"lattice_angstrom": [[9.567, 5.524, 0.0], [-9.567, 5.524, 0.0], [0.0, 0.0, 47.581]], "sites_fractional": [["Ga", 0.9923, 0.4919, 0.5902], ["Ga", 0.1638, 0.8309, 0.5837], ["Ga", 0.0025, 0.0006, 0.5875], ["Ga", 0.1674, 0.3342, 0.5883], ["Ga", 0.3461, 0.6727, 0.5933], ["Ga", 0.331, 0.1675, 0.5916], ["Ga", 0.4958, 0.4986, 0.5887], ["Ga", 0.6689, 0.839, 0.5889], ["Ga", 0.5037, 0.0079, 0.5902], ["Ga", 0.6669, 0.3392, 0.5901], ["Ga", 0.8276, 0.6644, 0.5894], ["Ga", 0.8331, 0.1664, 0.5866], ["N", 0.1684, 0.6633, 0.5796], ["N", 0.3304, 0.0003, 0.5769], ["N", 0.169, 0.1679, 0.5754], ["N", 0.3327, 0.5046, 0.5761], ["N", 0.5016, 0.8413, 0.5764], ["N", 0.4962, 0.331, 0.576], ["N", 0.6626, 0.6678, 0.5761], ["N", 0.8374, 0.0002, 0.5749], ["N", 0.6666, 0.1728, 0.5755], ["N", 0.8325, 0.5022, 0.5757], ["N", 0.9956, 0.8276, 0.5752], ["N", 0.0023, 0.3336, 0.575], ["Ga", 0.1673, 0.664, 0.5357], ["Ga", 0.3348, 0.0022, 0.535], ["Ga", 0.1679, 0.1674, 0.5349], ["Ga", 0.3336, 0.5011, 0.5353], ["Ga", 0.4999, 0.8343, 0.5356], ["Ga", 0.4995, 0.3328, 0.5353], ["Ga", 0.6658, 0.6667, 0.5352], ["Ga", 0.8336, 0.9997, 0.5344], ["Ga", 0.6663, 0.1679, 0.5349], ["Ga", 0.8327, 0.4998, 0.5351], ["Ga", 0.9978, 0.8321, 0.5341], ["Ga", 0.0007, 0.3334, 0.5346], ["N", 0.0, 0.5, 0.5216], ["N", 0.1667, 0.8333, 0.5216], ["N", 0.0, 0.0, 0.5216], ["N", 0.1667, 0.3333, 0.5216], ["N", 0.3333, 0.6667, 0.5216], ["N", 0.3333, 0.1667, 0.5216], ["N", 0.5, 0.5, 0.5216], ["N", 0.6667, 0.8333, 0.5216], ["N", 0.5, 0.0, 0.5216], ["N", 0.6667, 0.3333, 0.5216], ["N", 0.8333, 0.6667, 0.5216], ["N", 0.8333, 0.1667, 0.5216], ["Ga", 0.0, 0.5, 0.4805], ["Ga", 0.1667, 0.8333, 0.4805], ["Ga", 0.0, 0.0, 0.4805], ["Ga", 0.1667, 0.3333, 0.4805], ["Ga", 0.3333, 0.6667, 0.4805], ["Ga", 0.3333, 0.1667, 0.4805], ["Ga", 0.5, 0.5, 0.4805], ["Ga", 0.6667, 0.8333, 0.4805], ["Ga", 0.5, 0.0, 0.4805], ["Ga", 0.6667, 0.3333, 0.4805], ["Ga", 0.8333, 0.6667, 0.4805], ["Ga", 0.8333, 0.1667, 0.4805], ["N", 0.1667, 0.6667, 0.4671], ["N", 0.3333, 1.0, 0.4671], ["N", 0.1667, 0.1667, 0.4671], ["N", 0.3333, 0.5, 0.4671], ["N", 0.5, 0.8333, 0.4671], ["N", 0.5, 0.3333, 0.4671], ["N", 0.6667, 0.6667, 0.4671], ["N", 0.8333, 1.0, 0.4671], ["N", 0.6667, 0.1667, 0.4671], ["N", 0.8333, 0.5, 0.4671], ["N", 0.0, 0.8333, 0.4671], ["N", 1.0, 0.3333, 0.4671], ["Ga", 0.1667, 0.6667, 0.4259], ["Ga", 0.3333, 1.0, 0.4259], ["Ga", 0.1667, 0.1667, 0.4259], ["Ga", 0.3333, 0.5, 0.4259], ["Ga", 0.5, 0.8333, 0.4259], ["Ga", 0.5, 0.3333, 0.4259], ["Ga", 0.6667, 0.6667, 0.4259], ["Ga", 0.8333, 1.0, 0.4259], ["Ga", 0.6667, 0.1667, 0.4259], ["Ga", 0.8333, 0.5, 0.4259], ["Ga", 0.0, 0.8333, 0.4259], ["Ga", 1.0, 0.3333, 0.4259], ["N", 0.0, 0.5, 0.4125], ["N", 0.1667, 0.8333, 0.4125], ["N", 0.0, 0.0, 0.4125], ["N", 0.1667, 0.3333, 0.4125], ["N", 0.3333, 0.6667, 0.4125], ["N", 0.3333, 0.1667, 0.4125], ["N", 0.5, 0.5, 0.4125], ["N", 0.6667, 0.8333, 0.4125], ["N", 0.5, 0.0, 0.4125], ["N", 0.6667, 0.3333, 0.4125], ["N", 0.8333, 0.6667, 0.4125], ["N", 0.8333, 0.1667, 0.4125], ["Ga", 0.0, 0.5, 0.3713], ["Ga", 0.1667, 0.8333, 0.3713], ["Ga", 0.0, 0.0, 0.3713], ["Ga", 0.1667, 0.3333, 0.3713], ["Ga", 0.3333, 0.6667, 0.3713], ["Ga", 0.3333, 0.1667, 0.3713], ["Ga", 0.5, 0.5, 0.3713], ["Ga", 0.6667, 0.8333, 0.3713], ["Ga", 0.5, 0.0, 0.3713], ["Ga", 0.6667, 0.3333, 0.3713], ["Ga", 0.8333, 0.6667, 0.3713], ["Ga", 0.8333, 0.1667, 0.3713], ["N", 0.1667, 0.6667, 0.3579], ["N", 0.3333, 1.0, 0.3579], ["N", 0.1667, 0.1667, 0.3579], ["N", 0.3333, 0.5, 0.3579], ["N", 0.5, 0.8333, 0.3579], ["N", 0.5, 0.3333, 0.3579], ["N", 0.6667, 0.6667, 0.3579], ["N", 0.8333, 1.0, 0.3579], ["N", 0.6667, 0.1667, 0.3579], ["N", 0.8333, 0.5, 0.3579], ["N", 0.0, 0.8333, 0.3579], ["N", 1.0, 0.3333, 0.3579], ["H", 0.3333, 1.0, 0.3365], ["H", 0.1667, 0.1667, 0.3365], ["H", 0.3333, 0.5, 0.3365], ["H", 0.5, 0.8333, 0.3365], ["H", 0.6667, 0.6667, 0.3365], ["H", 0.6667, 0.1667, 0.3365], ["H", 0.8333, 0.5, 0.3365], ["H", 0.0, 0.8333, 0.3365], ["H", 1.0, 0.3333, 0.3365], ["Ga", 0.0024, 0.5048, 0.003], ["Ga", 0.1712, 0.8392, 0.0009], ["Ga", 0.9959, 0.9946, 0.9984], ["Ga", 0.1661, 0.3295, 0.0001], ["Ga", 0.3239, 0.6497, 0.9981], ["Ga", 0.3371, 0.1726, 0.9999], ["Ga", 0.4995, 0.5021, 0.0021], ["Ga", 0.6642, 0.8277, 0.9986], ["Ga", 0.5077, 0.0018, 0.9998], ["Ga", 0.6697, 0.3324, 0.0001], ["Ga", 0.8246, 0.6573, 0.0014], ["Ga", 0.838, 0.1697, 0.0032], ["N", 0.1704, 0.673, 0.0138], ["N", 0.342, 0.0071, 0.013], ["N", 0.1622, 0.1592, 0.0127], ["N", 0.3276, 0.4914, 0.0153], ["N", 0.4938, 0.8244, 0.0107], ["N", 0.506, 0.3371, 0.0135], ["N", 0.6669, 0.6686, 0.0149], ["N", 0.8309, 0.9958, 0.0128], ["N", 0.6694, 0.1681, 0.015], ["N", 0.8325, 0.4969, 0.0152], ["N", 0.9958, 0.8283, 0.0123], ["N", 0.0057, 0.338, 0.0146], ["Ga", 0.1681, 0.6681, 0.0546], ["Ga", 0.3354, 0.0017, 0.0543], ["Ga", 0.1659, 0.1656, 0.0541], ["Ga", 0.3321, 0.499, 0.0551], ["Ga", 0.4989, 0.8314, 0.0533], ["Ga", 0.5013, 0.3341, 0.0545], ["Ga", 0.6668, 0.6674, 0.0551], ["Ga", 0.833, 0.9985, 0.0542], ["Ga", 0.6668, 0.1673, 0.0552], ["Ga", 0.8327, 0.4991, 0.0554], ["Ga", 0.9992, 0.8328, 0.054], ["Ga", 0.0017, 0.3343, 0.0552], ["N", 0.0, 0.5, 0.068], ["N", 0.1667, 0.8333, 0.068], ["N", 0.0, 0.0, 0.068], ["N", 0.1667, 0.3333, 0.068], ["N", 0.3333, 0.6667, 0.068], ["N", 0.3333, 0.1667, 0.068], ["N", 0.5, 0.5, 0.068], ["N", 0.6667, 0.8333, 0.068], ["N", 0.5, 0.0, 0.068], ["N", 0.6667, 0.3333, 0.068], ["N", 0.8333, 0.6667, 0.068], ["N", 0.8333, 0.1667, 0.068], ["Ga", 0.0, 0.5, 0.1092], ["Ga", 0.1667, 0.8333, 0.1092], ["Ga", 0.0, 0.0, 0.1092], ["Ga", 0.1667, 0.3333, 0.1092], ["Ga", 0.3333, 0.6667, 0.1092], ["Ga", 0.3333, 0.1667, 0.1092], ["Ga", 0.5, 0.5, 0.1092], ["Ga", 0.6667, 0.8333, 0.1092], ["Ga", 0.5, 0.0, 0.1092], ["Ga", 0.6667, 0.3333, 0.1092], ["Ga", 0.8333, 0.6667, 0.1092], ["Ga", 0.8333, 0.1667, 0.1092], ["N", 0.1667, 0.6667, 0.1226], ["N", 0.3333, 1.0, 0.1226], ["N", 0.1667, 0.1667, 0.1226], ["N", 0.3333, 0.5, 0.1226], ["N", 0.5, 0.8333, 0.1226], ["N", 0.5, 0.3333, 0.1226], ["N", 0.6667, 0.6667, 0.1226], ["N", 0.8333, 1.0, 0.1226], ["N", 0.6667, 0.1667, 0.1226], ["N", 0.8333, 0.5, 0.1226], ["N", 0.0, 0.8333, 0.1226], ["N", 1.0, 0.3333, 0.1226], ["Ga", 0.1667, 0.6667, 0.1638], ["Ga", 0.3333, 1.0, 0.1638], ["Ga", 0.1667, 0.1667, 0.1638], ["Ga", 0.3333, 0.5, 0.1638], ["Ga", 0.5, 0.8333, 0.1638], ["Ga", 0.5, 0.3333, 0.1638], ["Ga", 0.6667, 0.6667, 0.1638], ["Ga", 0.8333, 1.0, 0.1638], ["Ga", 0.6667, 0.1667, 0.1638], ["Ga", 0.8333, 0.5, 0.1638], ["Ga", 0.0, 0.8333, 0.1638], ["Ga", 1.0, 0.3333, 0.1638], ["N", 0.0, 0.5, 0.1772], ["N", 0.1667, 0.8333, 0.1772], ["N", 0.0, 0.0, 0.1772], ["N", 0.1667, 0.3333, 0.1772], ["N", 0.3333, 0.6667, 0.1772], ["N", 0.3333, 0.1667, 0.1772], ["N", 0.5, 0.5, 0.1772], ["N", 0.6667, 0.8333, 0.1772], ["N", 0.5, 0.0, 0.1772], ["N", 0.6667, 0.3333, 0.1772], ["N", 0.8333, 0.6667, 0.1772], ["N", 0.8333, 0.1667, 0.1772], ["Ga", 0.0, 0.5, 0.2183], ["Ga", 0.1667, 0.8333, 0.2183], ["Ga", 0.0, 0.0, 0.2183], ["Ga", 0.1667, 0.3333, 0.2183], ["Ga", 0.3333, 0.6667, 0.2183], ["Ga", 0.3333, 0.1667, 0.2183], ["Ga", 0.5, 0.5, 0.2183], ["Ga", 0.6667, 0.8333, 0.2183], ["Ga", 0.5, 0.0, 0.2183], ["Ga", 0.6667, 0.3333, 0.2183], ["Ga", 0.8333, 0.6667, 0.2183], ["Ga", 0.8333, 0.1667, 0.2183], ["N", 0.1667, 0.6667, 0.2318], ["N", 0.3333, 1.0, 0.2318], ["N", 0.1667, 0.1667, 0.2318], ["N", 0.3333, 0.5, 0.2318], ["N", 0.5, 0.8333, 0.2318], ["N", 0.5, 0.3333, 0.2318], ["N", 0.6667, 0.6667, 0.2318], ["N", 0.8333, 1.0, 0.2318], ["N", 0.6667, 0.1667, 0.2318], ["N", 0.8333, 0.5, 0.2318], ["N", 0.0, 0.8333, 0.2318], ["N", 1.0, 0.3333, 0.2318], ["H", 0.3333, 1.0, 0.2532], ["H", 0.1667, 0.1667, 0.2532], ["H", 0.3333, 0.5, 0.2532], ["H", 0.5, 0.8333, 0.2532], ["H", 0.6667, 0.6667, 0.2532], ["H", 0.6667, 0.1667, 0.2532], ["H", 0.8333, 0.5, 0.2532], ["H", 0.0, 0.8333, 0.2532], ["H", 1.0, 0.3333, 0.2532], ["Ta", 0.5162, 0.1859, 0.6537], ["O", 0.7141, 0.9295, 0.6827], ["O", 0.8691, 0.1961, 0.9654], ["O", 0.5957, 0.6482, 0.668], ["Ta", 0.8327, 0.9174, 0.9308], ["O", 0.3774, 0.6633, 0.7545], ["O", 0.6093, 0.4357, 0.7464], ["Ta", 0.1291, 0.9106, 0.9293], ["Ta", 0.4337, 0.3016, 0.7661], ["O", 0.4944, 0.3491, 0.6701], ["O", 0.1521, 0.3102, 0.9603], ["O", 0.3008, 0.4769, 0.6772], ["O", 0.2311, 0.8372, 0.7706], ["O", 0.7187, 0.7369, 0.9107], ["O", 0.5758, 0.127, 0.9117], ["O", 0.4363, 0.153, 0.8632], ["Ta", 0.3165, 0.8802, 0.6961], ["O", 0.1104, 0.1046, 0.8195], ["O", 0.4412, 0.1482, 0.7616], ["O", 0.267, 0.5693, 0.8751], ["O", 0.981, 0.5154, 0.9643], ["O", 0.0152, 0.4468, 0.6752], ["O", 0.3353, 0.17, 0.6316], ["O", 0.7944, 0.6452, 0.6276], ["O", 0.4363, 0.4884, 0.7842], ["O", 0.4445, 0.714, 0.9212], ["Ta", 0.2985, 0.5267, 0.7892], ["O", 0.7902, 0.1143, 0.8157], ["Ta", 0.2884, 0.1382, 0.8359], ["O", 0.2086, 0.6771, 0.7069], ["O", 0.244, 0.4561, 0.8274], ["O", 0.6875, 0.8706, 0.6265], ["O", 0.0229, 0.6784, 0.8802], ["Ta", 0.1255, 0.0031, 0.6585], ["Ta", 0.1632, 0.4962, 0.6974], ["O", 0.6174, 0.936, 0.777], ["Ta", 0.0676, 0.199, 0.7477], ["O", 0.1536, 0.3512, 0.9095], ["Ta", 0.659, 0.5275, 0.653], ["O", 0.1446, 0.9325, 0.8445], ["O", 0.9685, 0.9048, 0.904], ["Si", 0.8468, 0.1287, 0.8474], ["O", 0.9384, 0.1781, 0.6719], ["Si", 0.8801, 0.0288, 0.6876], ["O", 0.414, 0.8707, 0.873], ["O", 0.8306, 0.9084, 0.7994], ["O", 0.3596, 0.0063, 0.8172], ["Si", 0.7797, 0.0187, 0.7889], ["O", 0.7859, 0.0469, 0.9194], ["O", 0.9503, 0.078, 0.7186], ["Ta", 0.2222, 0.7135, 0.8812], ["Ta", 0.3214, 0.348, 0.6533], ["Ta", 0.2092, 0.8311, 0.8136], ["O", 0.8848, 0.0069, 0.853], ["Ta", 0.5375, 0.6346, 0.9324], ["O", 0.3287, 0.734, 0.8011], ["Ta", 0.0919, 0.4487, 0.9391], ["O", 0.1458, 0.375, 0.7746], ["O", 0.6989, 0.2386, 0.6689], ["O", 0.2372, 0.8703, 0.9068], ["O", 0.6943, 0.3226, 0.9601], ["O", 0.4117, 0.6969, 0.6295], ["Ta", 0.7234, 0.1697, 0.9409], ["O", 0.0539, 0.9825, 0.6231], ["Ta", 0.1829, 0.3797, 0.8632], ["Ta", 0.9604, 0.9196, 0.8275], ["O", 0.4799, 0.4749, 0.6275], ["Ta", 0.8774, 0.7036, 0.8891], ["O", 0.0992, 0.3544, 0.7231], ["O", 0.711, 0.116, 0.8641], ["O", 0.755, 0.581, 0.9656], ["O", 0.1374, 0.5912, 0.9148], ["O", 0.9553, 0.939, 0.6768], ["O", 0.9873, 0.2764, 0.8562], ["O", 0.1749, 0.7014, 0.8426], ["O", 0.2097, 0.1839, 0.6754], ["O", 0.3896, 0.258, 0.8072], ["O", 0.503, 0.0546, 0.6274], ["O", 0.1939, 0.9013, 0.9642], ["O", 0.9794, 0.9744, 0.958], ["O", 0.9015, 0.7168, 0.7427], ["O", 0.8984, 0.131, 0.7684], ["O", 0.1745, 0.9041, 0.7203], ["O", 0.7616, 0.542, 0.6866], ["Ta", 0.7801, 0.5352, 0.7267], ["O", 0.416, 0.0773, 0.6844], ["Ta", 0.8712, 0.2855, 0.6523], ["O", 0.3531, 0.2472, 0.9643], ["O", 0.437, 0.841, 0.6753], ["Ta", 0.0805, 0.8662, 0.7538], ["O", 0.2287, 0.566, 0.9648], ["O", 0.8735, 0.4498, 0.7318], ["O", 0.1894, 0.3267, 0.6266], ["O", 0.0741, 0.0251, 0.7602], ["O", 0.2666, 0.2671, 0.8625], ["Ta", 0.2746, 0.287, 0.9336], ["Ta", 0.4238, 0.8394, 0.7654], ["O", 0.6908, 0.8197, 0.9587], ["O", 0.2124, 0.1089, 0.9189], ["O", 0.0348, 0.8207, 0.7987], ["Ta", 0.5649, 0.7942, 0.6562], ["O", 0.6421, 0.3602, 0.6284], ["O", 0.9656, 0.7136, 0.9309], ["O", 0.4369, 0.4427, 0.9182], ["O", 0.4241, 0.9145, 0.7303], ["O", 0.271, 0.263, 0.7461], ["O", 0.7575, 0.517, 0.9039], ["O", 0.8172, 0.1545, 0.6241], ["O", 0.879, 0.3574, 0.924], ["Ta", 0.8305, 0.5063, 0.9401], ["O", 0.936, 0.4339, 0.6258], ["Ta", 0.5287, 0.0629, 0.8758], ["O", 0.5806, 0.0388, 0.9638], ["O", 0.855, 0.7542, 0.8523], ["O", 0.4767, 0.5709, 0.9688], ["O", 0.1829, 0.8733, 0.6648]]}, "structure_after_r2scan": {"lattice_angstrom": [[9.567, 5.524, 0.0], [-9.567, 5.524, 0.0], [0.0, 0.0, 47.581]], "sites_fractional": [["Ga", 0.9936, 0.4916, 0.5905], ["Ga", 0.1649, 0.8316, 0.5843], ["Ga", 0.004, 0.0, 0.5882], ["Ga", 0.1682, 0.333, 0.5884], ["Ga", 0.3462, 0.6721, 0.5929], ["Ga", 0.3339, 0.1682, 0.5911], ["Ga", 0.4964, 0.4982, 0.5892], ["Ga", 0.6694, 0.8384, 0.5893], ["Ga", 0.5046, 0.0072, 0.5902], ["Ga", 0.6677, 0.3386, 0.5904], ["Ga", 0.8279, 0.6635, 0.5899], ["Ga", 0.8333, 0.1662, 0.5867], ["N", 0.169, 0.6637, 0.5794], ["N", 0.3319, 0.0001, 0.5768], ["N", 0.1697, 0.1665, 0.5756], ["N", 0.3334, 0.5035, 0.5762], ["N", 0.5029, 0.841, 0.5763], ["N", 0.4985, 0.3325, 0.5758], ["N", 0.6633, 0.6672, 0.5764], ["N", 0.8386, 1.0, 0.5753], ["N", 0.6669, 0.1726, 0.5754], ["N", 0.8337, 0.502, 0.5759], ["N", 0.996, 0.8273, 0.5755], ["N", 0.0031, 0.3328, 0.5751], ["Ga", 0.1674, 0.6642, 0.5358], ["Ga", 0.3349, 0.0021, 0.535], ["Ga", 0.1678, 0.1671, 0.535], ["Ga", 0.3337, 0.5008, 0.5354], ["Ga", 0.5003, 0.8344, 0.5356], ["Ga", 0.5, 0.3332, 0.5354], ["Ga", 0.6658, 0.6666, 0.5354], ["Ga", 0.8339, 0.9997, 0.5347], ["Ga", 0.6662, 0.168, 0.535], ["Ga", 0.8328, 0.4998, 0.5353], ["Ga", 0.9978, 0.832, 0.5344], ["Ga", 0.0008, 0.3333, 0.5348], ["N", 0.0, 0.5, 0.5216], ["N", 0.1667, 0.8333, 0.5216], ["N", 0.0, 0.0, 0.5216], ["N", 0.1667, 0.3333, 0.5216], ["N", 0.3333, 0.6667, 0.5216], ["N", 0.3333, 0.1667, 0.5216], ["N", 0.5, 0.5, 0.5216], ["N", 0.6667, 0.8333, 0.5216], ["N", 0.5, 0.0, 0.5216], ["N", 0.6667, 0.3333, 0.5216], ["N", 0.8333, 0.6667, 0.5216], ["N", 0.8333, 0.1667, 0.5216], ["Ga", 0.0, 0.5, 0.4805], ["Ga", 0.1667, 0.8333, 0.4805], ["Ga", 0.0, 0.0, 0.4805], ["Ga", 0.1667, 0.3333, 0.4805], ["Ga", 0.3333, 0.6667, 0.4805], ["Ga", 0.3333, 0.1667, 0.4805], ["Ga", 0.5, 0.5, 0.4805], ["Ga", 0.6667, 0.8333, 0.4805], ["Ga", 0.5, 0.0, 0.4805], ["Ga", 0.6667, 0.3333, 0.4805], ["Ga", 0.8333, 0.6667, 0.4805], ["Ga", 0.8333, 0.1667, 0.4805], ["N", 0.1667, 0.6667, 0.4671], ["N", 0.3333, 1.0, 0.4671], ["N", 0.1667, 0.1667, 0.4671], ["N", 0.3333, 0.5, 0.4671], ["N", 0.5, 0.8333, 0.4671], ["N", 0.5, 0.3333, 0.4671], ["N", 0.6667, 0.6667, 0.4671], ["N", 0.8333, 1.0, 0.4671], ["N", 0.6667, 0.1667, 0.4671], ["N", 0.8333, 0.5, 0.4671], ["N", 0.0, 0.8333, 0.4671], ["N", 1.0, 0.3333, 0.4671], ["Ga", 0.1667, 0.6667, 0.4259], ["Ga", 0.3333, 1.0, 0.4259], ["Ga", 0.1667, 0.1667, 0.4259], ["Ga", 0.3333, 0.5, 0.4259], ["Ga", 0.5, 0.8333, 0.4259], ["Ga", 0.5, 0.3333, 0.4259], ["Ga", 0.6667, 0.6667, 0.4259], ["Ga", 0.8333, 1.0, 0.4259], ["Ga", 0.6667, 0.1667, 0.4259], ["Ga", 0.8333, 0.5, 0.4259], ["Ga", 0.0, 0.8333, 0.4259], ["Ga", 1.0, 0.3333, 0.4259], ["N", 0.0, 0.5, 0.4125], ["N", 0.1667, 0.8333, 0.4125], ["N", 0.0, 0.0, 0.4125], ["N", 0.1667, 0.3333, 0.4125], ["N", 0.3333, 0.6667, 0.4125], ["N", 0.3333, 0.1667, 0.4125], ["N", 0.5, 0.5, 0.4125], ["N", 0.6667, 0.8333, 0.4125], ["N", 0.5, 0.0, 0.4125], ["N", 0.6667, 0.3333, 0.4125], ["N", 0.8333, 0.6667, 0.4125], ["N", 0.8333, 0.1667, 0.4125], ["Ga", 0.0, 0.5, 0.3713], ["Ga", 0.1667, 0.8333, 0.3713], ["Ga", 0.0, 0.0, 0.3713], ["Ga", 0.1667, 0.3333, 0.3713], ["Ga", 0.3333, 0.6667, 0.3713], ["Ga", 0.3333, 0.1667, 0.3713], ["Ga", 0.5, 0.5, 0.3713], ["Ga", 0.6667, 0.8333, 0.3713], ["Ga", 0.5, 0.0, 0.3713], ["Ga", 0.6667, 0.3333, 0.3713], ["Ga", 0.8333, 0.6667, 0.3713], ["Ga", 0.8333, 0.1667, 0.3713], ["N", 0.1667, 0.6667, 0.3579], ["N", 0.3333, 1.0, 0.3579], ["N", 0.1667, 0.1667, 0.3579], ["N", 0.3333, 0.5, 0.3579], ["N", 0.5, 0.8333, 0.3579], ["N", 0.5, 0.3333, 0.3579], ["N", 0.6667, 0.6667, 0.3579], ["N", 0.8333, 1.0, 0.3579], ["N", 0.6667, 0.1667, 0.3579], ["N", 0.8333, 0.5, 0.3579], ["N", 0.0, 0.8333, 0.3579], ["N", 1.0, 0.3333, 0.3579], ["H", 0.3333, 1.0, 0.3365], ["H", 0.1667, 0.1667, 0.3365], ["H", 0.3333, 0.5, 0.3365], ["H", 0.5, 0.8333, 0.3365], ["H", 0.6667, 0.6667, 0.3365], ["H", 0.6667, 0.1667, 0.3365], ["H", 0.8333, 0.5, 0.3365], ["H", 0.0, 0.8333, 0.3365], ["H", 1.0, 0.3333, 0.3365], ["Ga", 0.0016, 0.5053, 0.0027], ["Ga", 0.1706, 0.8394, 0.0013], ["Ga", 0.9954, 0.994, 0.9982], ["Ga", 0.1662, 0.3293, 0.0005], ["Ga", 0.3218, 0.6463, 0.9978], ["Ga", 0.3368, 0.1733, 0.9996], ["Ga", 0.4996, 0.5036, 0.0018], ["Ga", 0.6631, 0.8287, 0.9985], ["Ga", 0.5084, 0.0016, 0.0001], ["Ga", 0.6682, 0.3328, 0.9999], ["Ga", 0.8225, 0.6562, 0.0014], ["Ga", 0.8398, 0.174, 0.0015], ["N", 0.1698, 0.673, 0.0137], ["N", 0.3425, 0.0078, 0.0128], ["N", 0.1618, 0.1584, 0.0128], ["N", 0.3275, 0.4907, 0.0156], ["N", 0.4925, 0.8233, 0.0109], ["N", 0.5049, 0.3379, 0.0134], ["N", 0.6664, 0.67, 0.0149], ["N", 0.8311, 0.999, 0.0119], ["N", 0.671, 0.1695, 0.0147], ["N", 0.8315, 0.4967, 0.0152], ["N", 0.9944, 0.8279, 0.0124], ["N", 0.006, 0.3389, 0.0146], ["Ga", 0.1679, 0.6678, 0.0545], ["Ga", 0.3355, 0.002, 0.0542], ["Ga", 0.1658, 0.1655, 0.0541], ["Ga", 0.3321, 0.499, 0.0553], ["Ga", 0.4985, 0.8309, 0.0533], ["Ga", 0.5012, 0.3343, 0.0544], ["Ga", 0.6667, 0.6675, 0.0551], ["Ga", 0.8329, 0.9994, 0.0538], ["Ga", 0.6674, 0.1677, 0.055], ["Ga", 0.8325, 0.4991, 0.0553], ["Ga", 0.9987, 0.8326, 0.0541], ["Ga", 0.0014, 0.3343, 0.0551], ["N", 0.0, 0.5, 0.068], ["N", 0.1667, 0.8333, 0.068], ["N", 0.0, 0.0, 0.068], ["N", 0.1667, 0.3333, 0.068], ["N", 0.3333, 0.6667, 0.068], ["N", 0.3333, 0.1667, 0.068], ["N", 0.5, 0.5, 0.068], ["N", 0.6667, 0.8333, 0.068], ["N", 0.5, 0.0, 0.068], ["N", 0.6667, 0.3333, 0.068], ["N", 0.8333, 0.6667, 0.068], ["N", 0.8333, 0.1667, 0.068], ["Ga", 0.0, 0.5, 0.1092], ["Ga", 0.1667, 0.8333, 0.1092], ["Ga", 0.0, 0.0, 0.1092], ["Ga", 0.1667, 0.3333, 0.1092], ["Ga", 0.3333, 0.6667, 0.1092], ["Ga", 0.3333, 0.1667, 0.1092], ["Ga", 0.5, 0.5, 0.1092], ["Ga", 0.6667, 0.8333, 0.1092], ["Ga", 0.5, 0.0, 0.1092], ["Ga", 0.6667, 0.3333, 0.1092], ["Ga", 0.8333, 0.6667, 0.1092], ["Ga", 0.8333, 0.1667, 0.1092], ["N", 0.1667, 0.6667, 0.1226], ["N", 0.3333, 1.0, 0.1226], ["N", 0.1667, 0.1667, 0.1226], ["N", 0.3333, 0.5, 0.1226], ["N", 0.5, 0.8333, 0.1226], ["N", 0.5, 0.3333, 0.1226], ["N", 0.6667, 0.6667, 0.1226], ["N", 0.8333, 1.0, 0.1226], ["N", 0.6667, 0.1667, 0.1226], ["N", 0.8333, 0.5, 0.1226], ["N", 0.0, 0.8333, 0.1226], ["N", 1.0, 0.3333, 0.1226], ["Ga", 0.1667, 0.6667, 0.1638], ["Ga", 0.3333, 1.0, 0.1638], ["Ga", 0.1667, 0.1667, 0.1638], ["Ga", 0.3333, 0.5, 0.1638], ["Ga", 0.5, 0.8333, 0.1638], ["Ga", 0.5, 0.3333, 0.1638], ["Ga", 0.6667, 0.6667, 0.1638], ["Ga", 0.8333, 1.0, 0.1638], ["Ga", 0.6667, 0.1667, 0.1638], ["Ga", 0.8333, 0.5, 0.1638], ["Ga", 0.0, 0.8333, 0.1638], ["Ga", 1.0, 0.3333, 0.1638], ["N", 0.0, 0.5, 0.1772], ["N", 0.1667, 0.8333, 0.1772], ["N", 0.0, 0.0, 0.1772], ["N", 0.1667, 0.3333, 0.1772], ["N", 0.3333, 0.6667, 0.1772], ["N", 0.3333, 0.1667, 0.1772], ["N", 0.5, 0.5, 0.1772], ["N", 0.6667, 0.8333, 0.1772], ["N", 0.5, 0.0, 0.1772], ["N", 0.6667, 0.3333, 0.1772], ["N", 0.8333, 0.6667, 0.1772], ["N", 0.8333, 0.1667, 0.1772], ["Ga", 0.0, 0.5, 0.2183], ["Ga", 0.1667, 0.8333, 0.2183], ["Ga", 0.0, 0.0, 0.2183], ["Ga", 0.1667, 0.3333, 0.2183], ["Ga", 0.3333, 0.6667, 0.2183], ["Ga", 0.3333, 0.1667, 0.2183], ["Ga", 0.5, 0.5, 0.2183], ["Ga", 0.6667, 0.8333, 0.2183], ["Ga", 0.5, 0.0, 0.2183], ["Ga", 0.6667, 0.3333, 0.2183], ["Ga", 0.8333, 0.6667, 0.2183], ["Ga", 0.8333, 0.1667, 0.2183], ["N", 0.1667, 0.6667, 0.2318], ["N", 0.3333, 1.0, 0.2318], ["N", 0.1667, 0.1667, 0.2318], ["N", 0.3333, 0.5, 0.2318], ["N", 0.5, 0.8333, 0.2318], ["N", 0.5, 0.3333, 0.2318], ["N", 0.6667, 0.6667, 0.2318], ["N", 0.8333, 1.0, 0.2318], ["N", 0.6667, 0.1667, 0.2318], ["N", 0.8333, 0.5, 0.2318], ["N", 0.0, 0.8333, 0.2318], ["N", 1.0, 0.3333, 0.2318], ["H", 0.3333, 1.0, 0.2532], ["H", 0.1667, 0.1667, 0.2532], ["H", 0.3333, 0.5, 0.2532], ["H", 0.5, 0.8333, 0.2532], ["H", 0.6667, 0.6667, 0.2532], ["H", 0.6667, 0.1667, 0.2532], ["H", 0.8333, 0.5, 0.2532], ["H", 0.0, 0.8333, 0.2532], ["H", 1.0, 0.3333, 0.2532], ["Ta", 0.5142, 0.1802, 0.6537], ["O", 0.7031, 0.9299, 0.683], ["O", 0.8812, 0.223, 0.9638], ["O", 0.5954, 0.6477, 0.668], ["Ta", 0.8268, 0.9144, 0.9308], ["O", 0.3621, 0.6536, 0.7556], ["O", 0.5934, 0.4303, 0.7473], ["Ta", 0.1193, 0.9055, 0.9299], ["Ta", 0.4212, 0.2937, 0.767], ["O", 0.4932, 0.3442, 0.6703], ["O", 0.1486, 0.3014, 0.961], ["O", 0.2989, 0.464, 0.6778], ["O", 0.2206, 0.8314, 0.7716], ["O", 0.7078, 0.7367, 0.9104], ["O", 0.5632, 0.1163, 0.9127], ["O", 0.4226, 0.1428, 0.8641], ["Ta", 0.3076, 0.8703, 0.6968], ["O", 0.0983, 0.0968, 0.8198], ["O", 0.4288, 0.1412, 0.7618], ["O", 0.2544, 0.5566, 0.876], ["O", 0.9682, 0.5099, 0.9643], ["O", 0.0179, 0.4411, 0.6751], ["O", 0.3471, 0.176, 0.6304], ["O", 0.7947, 0.6443, 0.628], ["O", 0.4186, 0.4793, 0.786], ["O", 0.4307, 0.7089, 0.9219], ["Ta", 0.2805, 0.5165, 0.7904], ["O", 0.7806, 0.1092, 0.8161], ["Ta", 0.276, 0.1294, 0.8367], ["O", 0.2015, 0.6688, 0.7076], ["O", 0.221, 0.4426, 0.8282], ["O", 0.6862, 0.8663, 0.6269], ["O", 0.0085, 0.6665, 0.8815], ["Ta", 0.1067, 0.9848, 0.6606], ["Ta", 0.164, 0.4898, 0.6979], ["O", 0.6038, 0.9272, 0.7783], ["Ta", 0.055, 0.1913, 0.7485], ["O", 0.1368, 0.3358, 0.9106], ["Ta", 0.6582, 0.5249, 0.6532], ["O", 0.1302, 0.9244, 0.8453], ["O", 0.9605, 0.899, 0.9038], ["Si", 0.8319, 0.1195, 0.8482], ["O", 0.9353, 0.1702, 0.6705], ["Si", 0.8692, 0.0243, 0.6878], ["O", 0.3983, 0.8582, 0.8744], ["O", 0.8166, 0.8998, 0.7999], ["O", 0.3451, 0.9955, 0.8183], ["Si", 0.7666, 0.0105, 0.7896], ["O", 0.7838, 0.0487, 0.9204], ["O", 0.9392, 0.0746, 0.7185], ["Ta", 0.2065, 0.6986, 0.8832], ["Ta", 0.3198, 0.3377, 0.6531], ["Ta", 0.1942, 0.8205, 0.8149], ["O", 0.8712, 0.9982, 0.8533], ["Ta", 0.5279, 0.633, 0.9324], ["O", 0.3109, 0.7222, 0.802], ["Ta", 0.0727, 0.4286, 0.9409], ["O", 0.1288, 0.3653, 0.775], ["O", 0.6977, 0.2353, 0.6692], ["O", 0.2241, 0.8579, 0.908], ["O", 0.6833, 0.317, 0.9601], ["O", 0.409, 0.6943, 0.6291], ["Ta", 0.7166, 0.1693, 0.9401], ["O", 0.0547, 0.9797, 0.6239], ["Ta", 0.1664, 0.3675, 0.8642], ["Ta", 0.9472, 0.912, 0.828], ["O", 0.4796, 0.4723, 0.6279], ["Ta", 0.8652, 0.6973, 0.8892], ["O", 0.0926, 0.3483, 0.7235], ["O", 0.6926, 0.1003, 0.8644], ["O", 0.7417, 0.5737, 0.9665], ["O", 0.1198, 0.5725, 0.9159], ["O", 0.9361, 0.9245, 0.678], ["O", 0.9695, 0.2668, 0.8577], ["O", 0.1628, 0.6929, 0.8442], ["O", 0.2044, 0.1687, 0.6745], ["O", 0.3782, 0.2482, 0.808], ["O", 0.5045, 0.0491, 0.6276], ["O", 0.1866, 0.8966, 0.9645], ["O", 0.9744, 0.9697, 0.9579], ["O", 0.8946, 0.7023, 0.7433], ["O", 0.8826, 0.1202, 0.7683], ["O", 0.1659, 0.8965, 0.7208], ["O", 0.7544, 0.5347, 0.6872], ["Ta", 0.7662, 0.5215, 0.7276], ["O", 0.4124, 0.0662, 0.6837], ["Ta", 0.8699, 0.2836, 0.6525], ["O", 0.3519, 0.2437, 0.9637], ["O", 0.4253, 0.8269, 0.6759], ["Ta", 0.0692, 0.8571, 0.7543], ["O", 0.2113, 0.5497, 0.9661], ["O", 0.8486, 0.4256, 0.7326], ["O", 0.19, 0.3226, 0.6264], ["O", 0.0579, 0.0143, 0.7599], ["O", 0.2537, 0.2584, 0.8633], ["Ta", 0.2687, 0.2816, 0.9335], ["Ta", 0.4098, 0.8304, 0.7666], ["O", 0.6858, 0.8186, 0.9588], ["O", 0.2058, 0.1024, 0.919], ["O", 0.0227, 0.8136, 0.7991], ["Ta", 0.5601, 0.7902, 0.6563], ["O", 0.6458, 0.3591, 0.6287], ["O", 0.9519, 0.709, 0.9318], ["O", 0.4274, 0.4418, 0.9182], ["O", 0.4143, 0.9048, 0.7312], ["O", 0.258, 0.2543, 0.7472], ["O", 0.7424, 0.5143, 0.9044], ["O", 0.8101, 0.1538, 0.6239], ["O", 0.8605, 0.3546, 0.9226], ["Ta", 0.8203, 0.5037, 0.9403], ["O", 0.9401, 0.4336, 0.626], ["Ta", 0.512, 0.05, 0.8768], ["O", 0.5891, 0.0357, 0.9647], ["O", 0.8436, 0.7449, 0.8523], ["O", 0.4689, 0.5728, 0.9692], ["O", 0.1716, 0.86, 0.6659]]}, "definitions": "The barrier for holes is the channel's valence edge less the insulator's, and that for electrons is the insulator's conduction edge less the channel's. By our own rule, the glass's valence edge passes over one filled level for every 20 anions, which in oxides usually puts it 0.2 to 0.7 eV under the highest, and with nitrogen can put it further. Its conduction edge passes over up to as many empty levels that are spread over fewer than ten atoms.", "run_times": ["r²SCAN and HSE06 on the channel's crystal (4 atoms): 11 s on 16 vCPUs (Intel Xeon).", "melt, quench and vibrations of the glass with PET-MAD, 6 runs (100 atoms): 1,555 to 1,980 s each on 4 vCPUs (AMD EPYC).", "r²SCAN relaxation of the glass in the DFT code, 6 runs (100 atoms): 198 to 371 s each on 16 vCPUs (AMD EPYC, Intel Xeon).", "levels of the glass in the DFT code, once with HSE06 and twice with dielectric-dependent PBE0, 6 runs (100 atoms): 230 to 503 s each on 16 vCPUs (AMD EPYC, Intel Xeon).", "melt and quench of the insulator on the channel with PET-MAD, 10 runs (284 atoms): 719 to 1,578 s each on 16 vCPUs (AMD EPYC, Intel Xeon).", "r²SCAN relaxation of the stack in the DFT code, 10 runs (374 atoms): 384 to 669 s each on 16 vCPUs (AMD EPYC, Intel Xeon)."]}